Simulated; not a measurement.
{"material": "amorphous Ge₁₁Sb₁₀Te₇₉", "family": "selector and phase-change alloys", "design": {"base": "Te", "second": "Ge", "second_percent": 11, "third": "Sb", "third_percent": 10, "fourth": null, "fourth_percent": 0}, "nominal_atomic_percent": {"Ge": 11.0, "Sb": 10.0, "Te": 79.0}, "method": "One cell of this glass, which learned potentials quenched from the melt and DFT then relaxed. One cell's values scatter about the glass's. The melts were cooled under a load, which was chosen to bring six trial glasses near their measured densities. So fast a quench leaves more disorder than a real glass has, and the composition may really crystallise or unmix. VASP then calculated the cells in r²SCAN+rVV10 at one k-point, without spin. A cell counts as relaxed if no force is over 0.15 eV/Å. A learned potential proposes how the ions follow a strain or a field, and directions in which it slides are pinned. That can leave one cell's modulus a fifth too high. The moduli are Voigt's averages, an upper bound. Neighbours are counted within 0.4 Å of the sum of their covalent radii but not across four-membered rings, and their means are over the atoms. The mean bond length averages each kind of bond's median. The formation energy is from the elements' crystals and molecules, whose runs had their own cutoff and k-meshes, with no correction. The electrons' responses are plain r²SCAN's. The spectrum is of independent electrons on a finer mesh, with the empty bands raised by HSE06's shift. Tauc's line is fitted where α is 100,000 to 400,000 per cm. The index is at 1550 nm, from that spectrum alone. The index leaves out the defects' absorption, below the Tauc gap or under 0.25 eV in r²SCAN. A nearly gapless cell's index can be a fifth from the others'.", "check_against_measurements": {"summary": "Against measurements on chalcogenide films and glasses, this method's mean error, and its root-mean-square error in a change, were: density 3% low and 4% (32 cases, and 1 with no value); Young's modulus 14% low and 20% (32 cases); index 7% high and 11% (18 cases); dielectric constant κ 4% high and 24% (8 cases, and 2 with no value); Tauc gap 22% low and 29% (27 cases). Over amorphous materials of all sorts, they were 1% high and 2% for 50 bond lengths, and 1% high and 13% for 53 coordination numbers. Between like materials the Tauc gap did no better than predicting no change. There were too few cases to judge dielectric constant κ. No formation energy or thermal conductivity was compared.", "properties": {"density": {"bar": "met", "least_change_taken_as_resolved": "10%"}, "Young's modulus": {"bar": "missed, with an error in a change of 20%, against a bar of 13% and 44% for predicting no change", "least_change_taken_as_resolved": "22%"}, "refractive index": {"bar": "missed, with an error in a change of 11%, against a bar of 3.5% and 22% for predicting no change", "least_change_taken_as_resolved": "13%"}, "mean bond length": {"bar": "missed, with an error in a change of 2.7% among films, against a bar of 2% and 22% for predicting no change", "least_change_taken_as_resolved": "4%"}, "mean coordination number": {"bar": "missed, with an error in a change of 13% (15% among films), against a bar of 10% and 69% for predicting no change", "least_change_taken_as_resolved": "17%"}}, "failed": {"Tauc gap, between like materials": "an error in a change of 29%, against a bar of 9% and 24% for predicting no change"}}, "atoms_in_the_cell": {"Ge": 11, "Sb": 10, "Te": 79}, "density_g_per_cm3": 5.581, "youngs_modulus_gpa": 20.17, "mean_coordination": 2.56, "mean_bond_length_angstrom": 2.794, "formation_energy_ev_per_atom": 0.071, "bulk_modulus_gpa": 16.047, "shear_modulus_gpa": 7.815, "failures": [], "structure_from_the_learned_potential": {"cubic_cell_side_angstrom": 15.066, "positions_angstrom": {"Ge": [[12.99, 1.36, 2.785], [9.572, 13.447, 8.137], [2.317, 11.777, 7.121], [4.432, 10.242, 14.104], [0.125, 7.407, 10.141], [7.127, 5.35, 7.606], [11.959, 10.986, 1.031], [9.975, 6.567, 5.012], [5.694, 5.672, 10.784], [6.118, 10.128, 0.963], [1.125, 3.846, 8.791]], "Sb": [[6.127, 6.658, 14.452], [2.456, 9.541, 2.264], [4.806, 12.5, 3.981], [12.427, 12.999, 4.08], [7.929, 0.426, 10.805], [14.552, 14.404, 15.027], [13.028, 7.461, 3.462], [1.699, 5.501, 2.584], [10.559, 1.311, 5.545], [6.108, 2.334, 5.65]], "Te": [[10.406, 9.919, 2.849], [6.09, 12.087, 6.5], [4.007, 0.549, 4.764], [13.619, 2.049, 0.309], [11.243, 7.856, 10.006], [7.373, 12.426, 1.373], [13.74, 9.261, 11.351], [7.503, 4.092, 9.813], [2.164, 0.384, 14.259], [7.947, 8.319, 0.829], [0.703, 8.068, 7.664], [9.885, 10.861, 7.318], [7.952, 8.198, 5.127], [4.371, 9.764, 9.855], [2.016, 3.644, 4.704], [1.011, 0.85, 11.234], [5.078, 9.626, 3.374], [10.574, 6.206, 2.523], [4.81, 4.768, 6.472], [7.663, 12.803, 10.043], [12.168, 7.087, 6.217], [14.885, 14.731, 3.274], [4.403, 12.339, 10.756], [1.993, 12.034, 4.537], [1.648, 12.601, 11.641], [0.605, 10.698, 8.811], [12.165, 14.34, 6.561], [12.82, 10.989, 7.867], [3.27, 7.965, 0.028], [11.432, 13.305, 14.96], [14.01, 5.073, 9.89], [11.149, 12.124, 12.367], [9.014, 4.345, 6.1], [11.72, 8.933, 14.534], [0.888, 10.279, 12.959], [3.644, 6.272, 9.21], [7.389, 0.614, 2.424], [8.292, 0.089, 13.586], [8.357, 4.823, 14.307], [4.402, 4.571, 12.75], [7.015, 4.807, 3.355], [10.493, 2.488, 8.295], [9.588, 6.477, 12.143], [7.967, 14.397, 6.153], [2.067, 3.084, 14.839], [4.157, 9.883, 7.079], [11.399, 2.794, 11.911], [5.593, 13.445, 14.568], [11.874, 5.277, 13.885], [6.518, 2.706, 13.338], [7.574, 7.92, 7.866], [13.869, 14.444, 12.2], [1.489, 7.751, 4.247], [10.71, 0.113, 2.619], [0.607, 0.001, 6.75], [2.338, 7.323, 11.526], [9.773, 10.21, 10.17], [14.014, 5.009, 2.418], [0.493, 3.73, 12.539], [14.477, 6.162, 13.513], [9.369, 10.286, 13.615], [14.444, 11.018, 1.832], [10.866, 1.475, 14.268], [8.878, 3.028, 2.365], [4.041, 2.192, 9.704], [5.051, 5.075, 1.509], [4.961, 0.557, 11.724], [14.576, 1.541, 8.84], [14.564, 8.41, 0.628], [4.728, 1.183, 2.154], [0.296, 4.943, 6.478], [7.073, 7.827, 11.373], [13.713, 10.704, 5.268], [12.686, 3.091, 4.683], [3.231, 12.219, 0.474], [10.938, 0.411, 10.15], [6.07, 0.835, 8.053], [9.566, 12.039, 4.367], [3.003, 14.213, 7.903]]}}, "structure_relaxed_by_dft": {"cubic_cell_side_angstrom": 15.325, "positions_angstrom": {"Ge": [[13.279, 1.22, 2.507], [9.573, 13.654, 8.308], [2.455, 11.857, 7.277], [4.488, 10.294, 14.291], [0.042, 7.494, 10.323], [7.404, 5.517, 7.842], [12.346, 11.367, 1.005], [9.995, 6.804, 5.223], [5.827, 5.716, 11.014], [6.23, 10.259, 0.86], [0.92, 3.967, 9.045]], "Sb": [[6.391, 6.716, 14.707], [2.432, 9.416, 2.33], [4.818, 12.621, 3.805], [12.635, 13.285, 4.074], [8.031, 0.412, 10.863], [14.694, 14.673, 14.993], [12.802, 8.318, 3.825], [1.676, 5.21, 2.955], [10.638, 1.301, 5.521], [6.269, 2.559, 5.788]], "Te": [[10.65, 10.279, 2.804], [6.137, 12.299, 6.304], [4.031, 1.294, 4.538], [13.779, 2.042, 0.069], [11.425, 8.013, 10.185], [7.444, 12.568, 1.328], [13.948, 9.347, 11.585], [7.619, 4.129, 10.001], [2.123, 0.374, 14.256], [8.182, 8.526, 0.739], [0.548, 8.012, 7.802], [10.206, 11.197, 7.398], [7.885, 8.312, 5.322], [3.915, 9.491, 10.231], [1.885, 3.712, 5.343], [1.045, 0.881, 11.442], [5.156, 9.808, 3.286], [10.757, 6.444, 2.787], [5.082, 5.023, 6.673], [7.618, 13.067, 9.987], [12.015, 7.761, 6.494], [15.145, 14.787, 2.898], [4.06, 12.107, 11.244], [2.1, 12.292, 4.714], [1.346, 12.703, 11.977], [0.668, 10.744, 8.874], [12.676, 14.908, 6.394], [13.275, 11.376, 8.027], [3.34, 8.008, 0.05], [11.667, 13.539, 15.02], [14.18, 5.147, 10.424], [11.354, 12.149, 12.392], [9.344, 4.525, 6.378], [11.957, 9.188, 14.918], [0.661, 10.399, 13.326], [3.73, 6.228, 9.387], [7.506, 0.533, 2.396], [8.391, 0.013, 13.668], [8.626, 4.884, 14.572], [4.571, 4.555, 13.0], [7.292, 4.824, 3.411], [10.692, 2.395, 8.314], [9.888, 6.329, 12.382], [8.41, 14.84, 6.165], [2.177, 3.028, 15.063], [4.548, 10.247, 7.322], [11.161, 2.638, 11.774], [5.664, 13.529, 14.734], [12.06, 5.654, 14.453], [6.674, 2.663, 13.493], [7.724, 8.112, 8.105], [14.051, 14.795, 12.11], [2.012, 7.573, 4.435], [10.92, 0.045, 2.66], [1.52, 0.498, 6.982], [2.406, 7.384, 11.698], [10.019, 10.405, 10.25], [14.092, 5.217, 2.858], [0.481, 3.954, 12.886], [14.723, 6.277, 14.175], [9.646, 10.311, 13.852], [14.811, 11.201, 1.878], [10.9, 1.471, 14.202], [8.957, 2.96, 2.298], [4.124, 2.109, 9.821], [5.217, 5.772, 1.829], [5.087, 0.641, 11.961], [14.985, 1.493, 8.821], [14.814, 8.468, 1.094], [4.982, 1.432, 1.917], [15.207, 5.081, 6.816], [7.275, 7.831, 11.589], [14.03, 11.004, 5.374], [13.422, 3.026, 4.415], [3.333, 12.32, 0.354], [10.951, 0.105, 10.009], [5.974, 0.862, 8.066], [9.77, 12.324, 4.523], [2.907, 14.042, 8.654]]}}, "run_times": ["melt and quench on a learned NEP in LAMMPS, and an anneal on PET-MAD-S 1.6, 6 runs (100 atoms): 1,006 to 1,408 s each on 4 vCPUs (AMD EPYC).", "r²SCAN+rVV10 relaxation in VASP, 6 runs (100 atoms): 868 to 1,524 s each on 16 vCPUs (AMD EPYC, Intel Xeon).", "a step, with no result, 4 runs: 128 to 16,568 s each on 16 vCPUs (AMD EPYC, Intel Xeon).", "r²SCAN+rVV10 elastic constants in VASP, 6 runs (100 atoms): 943 to 2,086 s each on 16 vCPUs (AMD EPYC, Intel Xeon).", "HSE06 levels in VASP, 4 runs (100 atoms): 236 to 271 s each on 16 vCPUs (AMD EPYC, Intel Xeon).", "r²SCAN optical spectrum in VASP, 4 runs (100 atoms): 619 to 1,016 s each on 16 vCPUs (AMD EPYC)."]}